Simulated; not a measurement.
{"property": "hyperfine couplings of a paramagnetic defect, as ESR and ENDOR would see them", "host": "wurtzite GaN", "formula": "GaN", "defect": "Fe on a site of Ga next to an interstitial Be", "symbol": "Fe_Ga–Be_i", "charge": 1, "spin_S": "2", "method": "Every coupling is calculated by DFT, and not measured, in the plane-wave PAW program VASP 6.6.1 (a patched build), with the tensors as in Szász, Hornos, Marsman and Gali (Phys. Rev. B 88, 075202). Each is under its method's name: the screened hybrid HSE06; DD-PBE0, an unscreened hybrid with a share of 1/ε∞ = 0.184 of exact exchange (with ε∞ from r²SCAN in our DFT code); the meta-GGA r²SCAN; or the GGA PBEsol. With less exact exchange a trapped carrier tends to spread further. The cell has 156 sites, on r²SCAN's lattice from our DFT code, with the Γ point alone, a cutoff of 405 eV and the PAW files Be_sv, Fe_pv, Ga_d_GW and N. The starting structure and the spin came from an earlier search over sites, shapes and spins, in r²SCAN and HSE06 in our DFT code. HSE06 relaxed it at that spin, aiming at forces under 0.05 eV/Å. Each method was then made self-consistent at that one structure and spin, from HSE06's orbitals. To show the one k-point's error, which is probably smaller in the hybrids, PBEsol was also run on a 2×2×2 Monkhorst–Pack mesh. The contact term includes VASP's perturbative term for the core's polarisation at Fe and N, which VASP finds with a GGA's potential in every method. It leaves out the frozen core's polarisation at Ga. No zero-field splitting is given, since this method can't give one for spins on heavier atoms or on separate anions. The calculation is scalar-relativistic, with no spin–orbit coupling, and so has no g shift and no orbital term. It has no vibrations either. Nuclear spins, moments and abundances are from EasySpin's table, after Stone (IAEA INDC(NDS)-0658 and 0650).", "lab_check": "For transition-metal guests' own nuclei, the method missed its check against 28 measured couplings: HSE06's median error in a coupling's size was 39%, with 8 within 30%. DD-PBE0's was 39%, r²SCAN's 51% and PBEsol's 48%. Even the 16 d³ and d⁵ ions of V to Fe, which have little orbital moment, were all too small in size in HSE06, by 30 to 57%. The 5 d⁷ and d⁸ ions of Co, Ni and Cu, whose orbital term is left out, were all too large, by 15 to 216%. For nuclei other than transition-metal guests' own, the method passed its check against 73 measured couplings of 45 centres: HSE06's median error in a coupling's size was 7%, with 65 within 30%. DD-PBE0's was 7%, r²SCAN's 10% and PBEsol's 19%. HSE06's median error in 16 measured quadrupole couplings' sizes was 8%, and 58 of 71 centres had the point group of their source's model. Signs weren't checked, and many of the measured values were read from abstracts or from others' tables. Another 8 measured centres have no finished calculation.", "known_error": "In tests in HSE06 on a few centres, the largest coupling of the atom with the most spin changed by up to 7% in a cell twice as large (5 centres, in SiC, AlN, Si₃N₄ and HfO₂), by up to 3% with a higher cutoff and finer grids (9 centres), and by under 1% when relaxed further (10). In the first two of those tests, weaker couplings changed by up to 11% and 6%. All of those were at the Γ point. For five more centres in smaller cells of InGaZnO₄, In₂O₃ and ZnO, three of them at a mean-value point, the higher cutoff and finer grids changed none by over 4%. In narrower gaps the spin reaches further, and the errors are larger: for Se⁺ in Si, in PBEsol, 512 sites on a mesh changed the nearest Si's coupling by about 20%, and a weaker one by over a factor of two. Each PAW file was tested on a few small radicals or free ions, against all-electron X2C in PySCF in the same functional, with the coupling's operator by our own code. Each isotope below has VASP's error in a for the worst test with s-like spin, and for the worst with pure p or d spin, whose a comes from polarisation alone, where there was such a test. Those errors are percentages of the all-electron HSE06 value, and a positive one lies on the side away from zero. With p or d spin, much of r²SCAN's and PBEsol's difference from HSE06 in a is this error in the core's treatment, so b and the atoms' spins compare the functionals more fairly. The field gradients weren't tested in that way. Quadrupole couplings of B, Zn, Ga, Ge and In may be somewhat off. Searching 61 defects again, with three times the random moves, found a lower state at 7 of their 183 stable charges (4%).", "definitions": "Couplings are for H = S·A·I, with the state's whole spin S, and include the sign of the isotope's magnetic moment. The isotropic part a is the contact term. The axial part b is half of the dipolar principal value of largest size, so an axial tensor has a + 2b along its axis and a − b across it. At g = 2, 28.0 MHz splits a line by 1 mT. Vzz is the electric field gradient's principal value of largest size, and η is |Vxx − Vyy|/|Vzz|. In the methods other than HSE06, b and Vzz are from the principal values whose axes lie nearest to HSE06's. An atom's spin is the net spin, in electrons, of all the space that is nearer to it than to any other atom, so a vacancy's is shared among its neighbours. The parts by angular momentum are those within its PAW sphere, which misses much of a diffuse orbital and can take in some of a neighbour's. Places are in Å from the defect's middle. They and the axes are in the Cartesian frame of the primitive cell below. A small v is a vacancy.", "notes": ["Spin lies in the d shell of Fe. Except in high-spin d⁵ and octahedral d³, the missing orbital term can change its couplings by up to a factor of three, or even their sign.", "The quadrupole coupling of Be may be somewhat too large, through its PAW file.", "In r²SCAN the a of Be is a little rough. "], "structure_in_HSE06": {"in_words": "One Be lies between the sites, with 3 N at 1.65 to 1.77 Å, 1 Fe at 2.24 Å and 4 Ga at 2.27 to 2.61 Å. One Fe lies 0.36 Å from a 4-fold site of Ga, with 4 N at 1.93 to 2.19 Å and 1 Be at 2.24 Å. Those two atoms are 2.24 Å apart.", "atoms_as_element_x_y_z_spin": ["Be 0.87 -0.50 -0.49 0.00", "Fe -0.87 0.50 0.50 3.59", "N -0.47 -1.46 -0.39 0.05", "N 1.03 1.14 -0.39 0.05", "N 2.40 -1.38 -0.36 0.00", "N -2.34 1.35 -0.41 0.09", "N -0.62 0.36 2.41 0.09", "Ga 0.97 -2.59 0.39 0.00", "Ga 2.73 0.46 0.39 0.00", "Ga 0.98 1.29 -2.38 0.00", "Ga -0.63 -1.50 -2.39 0.00", "Ga 2.57 -1.48 -2.37 0.00"]}, "spin_on_all_atoms_by_element": {"HSE06": {"Be": -0.01, "Fe": 3.59, "Ga": 0.07, "N": 0.34}, "DD-PBE0": {"Be": 0.0, "Fe": 3.54, "Ga": 0.08, "N": 0.38}, "r²SCAN": {"Be": -0.01, "Fe": 3.48, "Ga": 0.09, "N": 0.44}, "PBEsol": {"Be": 0.0, "Fe": 3.35, "Ga": 0.12, "N": 0.54}, "PBEsol on the mesh": {"Be": 0.0, "Fe": 3.34, "Ga": 0.12, "N": 0.54}}, "isotopes": {"⁵⁷Fe": {"I": "1/2", "γ/2π_MHz/T": 1.379, "natural_abundance_percent": 2.119, "tests_on_radicals": {"with pure d spin": {"all_electron_a_in_HSE06_MHz": -40.0, "VASP's_error_percent": {"HSE06": -3, "r²SCAN": 23, "PBEsol": 2}}}}, "⁹Be": {"I": "3/2", "γ/2π_MHz/T": -5.983, "Q_barn": 0.0529, "natural_abundance_percent": 100.0, "tests_on_radicals": {"with s-like spin": {"all_electron_a_in_HSE06_MHz": -180, "VASP's_error_percent": {"HSE06": 0, "r²SCAN": -8, "PBEsol": 1}}, "VASP's_error_in_b_in_HSE06_percent": -4}}, "⁶⁹Ga": {"I": "3/2", "γ/2π_MHz/T": 10.248, "Q_barn": 0.171, "natural_abundance_percent": 60.108, "tests_on_radicals": {"with s-like spin": {"all_electron_a_in_HSE06_MHz": 1783, "VASP's_error_percent": {"HSE06": -1, "r²SCAN": -3, "PBEsol": 0}}, "with pure p spin": {"all_electron_a_in_HSE06_MHz": -310, "VASP's_error_percent": {"HSE06": 22, "r²SCAN": 31, "PBEsol": 5}}, "VASP's_error_in_b_in_HSE06_percent": -2}}, "¹⁴N": {"I": "1", "γ/2π_MHz/T": 3.078, "Q_barn": 0.02044, "natural_abundance_percent": 99.632, "tests_on_radicals": {"with s-like spin": {"all_electron_a_in_HSE06_MHz": 127, "VASP's_error_percent": {"HSE06": 2, "r²SCAN": 13, "PBEsol": 5}}, "with pure p spin": {"all_electron_a_in_HSE06_MHz": 26.2, "VASP's_error_percent": {"HSE06": 6, "r²SCAN": 67, "PBEsol": 22}}, "VASP's_error_in_b_in_HSE06_percent": 3}}}, "about_the_shells": "No symmetry was imposed on the runs. The approximate point group has those of the crystal's operations that keep the nearby atoms within 0.07 Å (0.2 Å in a flexible network, if its bonds match), and the main spins and their couplings within 15%, in HSE06 or on a mesh if one was run. Spins and tensors are averaged over it, since the supercell and its k-point often have less symmetry than the defect. Where they split like nuclei by more than that, the group found is too low. A shell is the nuclei of one element that lie about as far from the defect's middle and whose principal values match within about 5% of the largest, by symmetry or by chance. Its values are their mean, and its place, neighbours and axis are those of one of them. Only the defect's own atoms, those with the most spin and the most strongly coupled are given, and none that lies nearly as close to the defect's image in the next cell. The values are for one frozen structure, whose spin can be gathered on fewer atoms than ESR finds. A real centre that hops or tunnels between like distortions shows their average, and one on another of the host's sites may differ.", "approximate_point_group": "Cs", "shells": [{"nucleus": "⁵⁷Fe", "count": 1, "role": "the defect's own and the one with the most spin in HSE06", "place_Å": "-0.87 0.50 0.49", "neighbours": "4 N at 1.93 to 2.19 Å and 1 Be at 2.24 Å", "spin_on_each_atom": {"HSE06": 3.593, "DD-PBE0": 3.543, "r²SCAN": 3.483, "PBEsol": 3.345, "PBEsol on the mesh": 3.342}, "spin_in_its_sphere_in_HSE06": {"s": 0.035, "p": 0.06, "d": 3.407}, "isotropic_a_MHz": {"HSE06": -6.6, "DD-PBE0": -5.77, "r²SCAN": -2.24, "PBEsol": -2.87, "PBEsol on the mesh": -2.78}, "core's_part_of_a_in_HSE06_MHz": -28.9, "axial_b_MHz": {"HSE06": 5.63, "DD-PBE0": 5.46, "r²SCAN": 4.92, "PBEsol": 4.63, "PBEsol on the mesh": 4.73}, "principal_values_in_HSE06_MHz": [-13.5, -11.0, 4.65], "axis_of_b_in_HSE06": "0.43 -0.25 0.87"}, {"nucleus": "⁹Be", "count": 1, "role": "the defect's own", "place_Å": "0.87 -0.50 -0.49", "from_the_nearest_atom_with_the_most_spin_Å": 2.24, "neighbours": "3 N at 1.65 to 1.77 Å, 1 Fe at 2.24 Å and 4 Ga at 2.27 to 2.61 Å", "spin_on_each_atom": {"HSE06": -0.005, "DD-PBE0": -0.004, "r²SCAN": -0.009, "PBEsol": -0.004, "PBEsol on the mesh": -0.004}, "spin_in_its_sphere_in_HSE06": {"s": -0.001, "p": -0.005}, "isotropic_a_MHz": {"HSE06": 0.42, "DD-PBE0": 0.43, "r²SCAN": 0.72, "PBEsol": 0.48, "PBEsol on the mesh": 0.42}, "axial_b_MHz": {"HSE06": -0.81, "DD-PBE0": -0.8, "r²SCAN": -0.77, "PBEsol": -0.74, "PBEsol on the mesh": -0.74}, "principal_values_in_HSE06_MHz": [1.32, -1.21, 1.14], "axis_of_b_in_HSE06": "0.78 -0.45 -0.43", "quadrupole_coupling_eQVzz/h_MHz": {"HSE06": 1.79, "DD-PBE0": 1.76, "r²SCAN": 1.71, "PBEsol": 1.63, "PBEsol on the mesh": 1.63}, "η_in_HSE06": 0.42}, {"nucleus": "⁶⁹Ga", "count": 1, "place_Å": "-2.23 1.29 -2.32", "from_the_nearest_atom_with_the_most_spin_Å": 3.23, "neighbours": "4 N at 1.92 to 1.96 Å", "spin_on_each_atom": {"HSE06": 0.009, "DD-PBE0": 0.009, "r²SCAN": 0.01, "PBEsol": 0.013, "PBEsol on the mesh": 0.012}, "spin_in_its_sphere_in_HSE06": {"s": 0.003, "p": 0.004, "d": 0.003}, "isotropic_a_MHz": {"HSE06": 12.4, "DD-PBE0": 13.4, "r²SCAN": 15.5, "PBEsol": 18.4, "PBEsol on the mesh": 16.6}, "axial_b_MHz": {"HSE06": 1.1, "DD-PBE0": 1.15, "r²SCAN": 1.23, "PBEsol": 1.37, "PBEsol on the mesh": 1.33}, "principal_values_in_HSE06_MHz": [14.6, 11.6, 11.0], "axis_of_b_in_HSE06": "0.10 -0.06 0.99", "quadrupole_coupling_eQVzz/h_MHz": {"HSE06": 5.19, "DD-PBE0": 5.09, "r²SCAN": 4.75, "PBEsol": 4.65, "PBEsol on the mesh": 4.72}, "η_in_HSE06": 0.83}, {"nucleus": "⁶⁹Ga", "count": 2, "place_Å": "0.98 1.28 2.93", "from_the_nearest_atom_with_the_most_spin_Å": 3.15, "neighbours": "4 N at 1.92 to 1.96 Å", "spin_on_each_atom": {"HSE06": 0.009, "DD-PBE0": 0.009, "r²SCAN": 0.01, "PBEsol": 0.013, "PBEsol on the mesh": 0.013}, "spin_in_its_sphere_in_HSE06": {"s": 0.002, "p": 0.005, "d": 0.003}, "isotropic_a_MHz": {"HSE06": 11.2, "DD-PBE0": 12.0, "r²SCAN": 12.9, "PBEsol": 14.6, "PBEsol on the mesh": 14.9}, "axial_b_MHz": {"HSE06": 1.14, "DD-PBE0": 1.21, "r²SCAN": 1.27, "PBEsol": 1.52, "PBEsol on the mesh": 1.5}, "principal_values_in_HSE06_MHz": [13.5, 10.4, 9.78], "axis_of_b_in_HSE06": "0.81 0.45 0.39", "quadrupole_coupling_eQVzz/h_MHz": {"HSE06": 7.19, "DD-PBE0": 7.03, "r²SCAN": 6.69, "PBEsol": 6.28, "PBEsol on the mesh": 6.3}, "η_in_HSE06": 0.76}, {"nucleus": "⁶⁹Ga", "count": 2, "place_Å": "-3.84 0.38 0.28", "from_the_nearest_atom_with_the_most_spin_Å": 2.98, "neighbours": "4 N at 1.92 to 1.96 Å", "spin_on_each_atom": {"HSE06": 0.009, "DD-PBE0": 0.01, "r²SCAN": 0.01, "PBEsol": 0.013, "PBEsol on the mesh": 0.014}, "spin_in_its_sphere_in_HSE06": {"s": 0.002, "p": 0.003, "d": 0.004}, "isotropic_a_MHz": {"HSE06": 9.14, "DD-PBE0": 9.77, "r²SCAN": 9.47, "PBEsol": 11.1, "PBEsol on the mesh": 12.8}, "axial_b_MHz": {"HSE06": 0.85, "DD-PBE0": 0.9, "r²SCAN": 0.91, "PBEsol": 1.14, "PBEsol on the mesh": 1.11}, "principal_values_in_HSE06_MHz": [10.8, 8.8, 7.79], "axis_of_b_in_HSE06": "0.88 0.39 -0.26", "quadrupole_coupling_eQVzz/h_MHz": {"HSE06": 6.4, "DD-PBE0": 6.25, "r²SCAN": 6.04, "PBEsol": 5.53, "PBEsol on the mesh": 5.65}, "η_in_HSE06": 0.44}, {"nucleus": "⁶⁹Ga", "count": 1, "place_Å": "-2.23 1.29 2.93", "from_the_nearest_atom_with_the_most_spin_Å": 2.9, "neighbours": "4 N at 1.94 to 1.95 Å", "spin_on_each_atom": {"HSE06": 0.009, "DD-PBE0": 0.01, "r²SCAN": 0.01, "PBEsol": 0.014, "PBEsol on the mesh": 0.014}, "spin_in_its_sphere_in_HSE06": {"s": 0.001, "p": 0.002, "d": 0.004}, "isotropic_a_MHz": {"HSE06": 7.36, "DD-PBE0": 7.8, "r²SCAN": 7.41, "PBEsol": 8.97, "PBEsol on the mesh": 10.4}, "axial_b_MHz": {"HSE06": 0.85, "DD-PBE0": 0.89, "r²SCAN": 0.88, "PBEsol": 1.03, "PBEsol on the mesh": 1.01}, "principal_values_in_HSE06_MHz": [9.07, 7.13, 5.89], "axis_of_b_in_HSE06": "0.73 -0.42 -0.53", "quadrupole_coupling_eQVzz/h_MHz": {"HSE06": -4.77, "DD-PBE0": -4.86, "r²SCAN": -4.98, "PBEsol": -5.36, "PBEsol on the mesh": -5.33}, "η_in_HSE06": 0.15}, {"nucleus": "⁶⁹Ga", "count": 2, "place_Å": "2.73 0.46 0.39", "from_the_nearest_atom_with_the_most_spin_Å": 3.6, "neighbours": "4 N at 1.88 to 2.02 Å and 1 Be at 2.27 Å", "spin_on_each_atom": {"HSE06": 0.005, "DD-PBE0": 0.005, "r²SCAN": 0.006, "PBEsol": 0.007, "PBEsol on the mesh": 0.007}, "spin_in_its_sphere_in_HSE06": {"s": 0.001, "p": 0.002, "d": 0.001}, "isotropic_a_MHz": {"HSE06": 6.75, "DD-PBE0": 7.46, "r²SCAN": 7.91, "PBEsol": 9.17, "PBEsol on the mesh": 10.5}, "axial_b_MHz": {"HSE06": 0.65, "DD-PBE0": 0.69, "r²SCAN": 0.72, "PBEsol": 0.85, "PBEsol on the mesh": 0.83}, "principal_values_in_HSE06_MHz": [8.06, 6.4, 5.79], "axis_of_b_in_HSE06": "0.91 -0.34 0.23", "quadrupole_coupling_eQVzz/h_MHz": {"HSE06": 36.2, "DD-PBE0": 35.9, "r²SCAN": 35.3, "PBEsol": 34.7, "PBEsol on the mesh": 34.7}, "η_in_HSE06": 0.77}, {"nucleus": "¹⁴N", "count": 2, "place_Å": "1.03 1.14 -0.39", "from_the_nearest_atom_with_the_most_spin_Å": 2.19, "neighbours": "1 Be at 1.65 Å, 3 Ga at 1.98 to 2.03 Å and 1 Fe at 2.19 Å", "spin_on_each_atom": {"HSE06": 0.051, "DD-PBE0": 0.055, "r²SCAN": 0.064, "PBEsol": 0.076, "PBEsol on the mesh": 0.076}, "spin_in_its_sphere_in_HSE06": {"s": 0.006, "p": 0.028}, "isotropic_a_MHz": {"HSE06": 4.06, "DD-PBE0": 4.16, "r²SCAN": 5.08, "PBEsol": 4.41, "PBEsol on the mesh": 4.37}, "core's_part_of_a_in_HSE06_MHz": -0.51, "axial_b_MHz": {"HSE06": 0.75, "DD-PBE0": 0.78, "r²SCAN": 0.85, "PBEsol": 0.9, "PBEsol on the mesh": 0.9}, "principal_values_in_HSE06_MHz": [5.55, 3.58, 3.04], "axis_of_b_in_HSE06": "0.86 0.29 -0.43", "quadrupole_coupling_eQVzz/h_MHz": {"HSE06": -0.89, "DD-PBE0": -0.86, "r²SCAN": -0.79, "PBEsol": -0.67, "PBEsol on the mesh": -0.69}, "η_in_HSE06": 0.96}], "agreement_between_methods": {"about": "Each is against HSE06. The overlap is 1 − Σ|s − s′|/Σ(|s| + |s′|) over all atoms, and is 1 where their spins are the same. The counts and the mean are over the shells above that have a principal value of 5 MHz or more in HSE06, and the mean is of the changes' sizes, in the principal value whose axis lies nearest to that of HSE06's largest.", "DD-PBE0": {"overlap_of_the_atoms'_spins": 0.99, "shells_with_the_same_sign_of_a": "7 of 7", "same_strongest_shell": true, "mean_change_in_the_largest_principal_value_percent": 7}, "r²SCAN": {"overlap_of_the_atoms'_spins": 0.97, "shells_with_the_same_sign_of_a": "7 of 7", "same_strongest_shell": true, "mean_change_in_the_largest_principal_value_percent": 17}, "PBEsol": {"overlap_of_the_atoms'_spins": 0.94, "shells_with_the_same_sign_of_a": "7 of 7", "same_strongest_shell": true, "mean_change_in_the_largest_principal_value_percent": 29}}, "host_crystal": {"space_group": "P6_3mc", "primitive_cell_Å": ["3.1839 0.0000 0.0000", "-1.5920 2.7574 0.0000", "0.0000 0.0000 5.1846"], "supercell_matrix": [[3, -1, 1], [-2, -3, 2], [1, -2, -2]], "nearest_image_Å": 12.6}, "run_times": ["a rough start in PBEsol or PBEsol+U, an HSE06 relaxation, and the couplings in HSE06 and then in the three other methods, and in PBEsol on a mesh, in VASP (157 atoms): 12,021 s on 32 vCPUs (Intel Xeon)."]}